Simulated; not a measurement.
{"formula": "La4Pd2In5", "space_group": "P2/m", "property": "orbital make-up of the electronic states", "method": {"name": "r²SCAN, with Löwdin's projections of the states", "program": "our DFT code", "known_error": "In our tests on 61 crystals, our DFT code and VASP agreed within 0.05 eV on a centre and 1 point on a share nine times in ten, but another choice of orbitals often changes a share by 10 to 60% of itself, and typically moves a centre by 0.1 eV, or by 0.3 for an early metal's d and 0.7 for a metal's p."}, "notes": ["Our DFT code projects the states on free atoms' orbitals, made orthogonal by Löwdin's method, and our own script averages over energy, so counts and shares are approximate.", "A shell's centre is the mean energy of the middle 80% of its filled states, over all its element's atoms, and its marks are the means around their 10% and 90% points. Its count includes its share of the bonds, so a formally empty shell has one too.", "Energies are from the Fermi level, and states are counted down to −12 eV, or −17 for La 5d, In 5s and In 5p. A shell may have gaps between its marks, so its centre is a mean and needn't be a level. Weight in a distant band can pull a mark far out, and the centre too.", "Densities of states are of both spins, and are converged to about 5%, except beside narrow peaks and in dips. Those at the Fermi level are averaged over about 0.1 eV, so beside a steep edge they take in its tail.", "The rest of the states lies in shells that aren't named, such as most elements' outer s, or in no orbital, as between the atoms. Most metals' empty p shells aren't projected on, so their neighbours' counts and shares take in part of that weight.", "The d shell of La is wide enough to take in part of the neighbours' states, so its weight in the filled states and at the Fermi level can be too high.", "The f shell of La is empty in the free atom, so its count is mixed in from other states, and its weight in the filled states and at the Fermi level depends much on the projection.", "These states are calculated without spin–orbit coupling, which would split In 5p."], "structure": {"cell": {"a": 7.924, "b": 3.813, "c": 10.051, "beta": 94.54}, "sites": [["La", "2m", 0.2599, 0, 0.5549], ["La", "2m", 0.3314, 0, 0.1378], ["Pd", "2n", 0.4312, 0.5, 0.3622], ["In", "1b", 0, 0.5, 0], ["In", "2n", 0.0499, 0.5, 0.307], ["In", "2n", 0.3086, 0.5, 0.842]], "relaxed_in": "r²SCAN", "starting_structure": "a calculated one from the Alexandria database"}, "values": {"filled_shells": {"La 5d": {"electrons_per_atom": 2.1, "centre_eV": -2.11, "lower_mark_eV": -5.1, "upper_mark_eV": -0.3}, "La 4f": {"electrons_per_atom": 0.2, "centre_eV": -1.55, "lower_mark_eV": -4.0, "upper_mark_eV": -0.2}, "Pd 4d": {"electrons_per_atom": 9.2, "centre_eV": -3.37, "lower_mark_eV": -4.1, "upper_mark_eV": -2.5}, "In 5s": {"electrons_per_atom": 1.2, "centre_eV": -5.3, "lower_mark_eV": -7.2, "upper_mark_eV": -2.3}, "In 5p": {"electrons_per_atom": 2.0, "centre_eV": -1.94, "lower_mark_eV": -5.5, "upper_mark_eV": -0.4}}, "states_at_the_fermi_level_per_eV_per_atom": 0.65, "mean_states_per_eV_per_atom_in_ranges_from_the_fermi_level": {"−1.5 to 0 eV": 0.65, "−0.3 to 0 eV": 0.61, "0 to 0.3 eV": 0.74, "0 to 1.5 eV": 0.7}, "shares_at_the_fermi_level_percent": {"La 5d": 48, "In 5p": 33, "La 4f": 5, "Pd 4d": 3, "In 5s": 3, "the rest": 8}, "states_at_the_fermi_level_per_eV_per_atom_of_its_element": {"La 5d": 0.86, "La 4f": 0.098, "Pd 4d": 0.1, "In 5s": 0.04, "In 5p": 0.47}}, "ground_state": {"method": "r²SCAN", "program": "our DFT code", "energy_above_hull_meV_per_atom": 91, "magnetic_order": "none"}, "notes_on_the_results": {"notes": ["Within 1.5 eV of the Fermi level the density of states, per eV and atom and averaged over about 0.1 eV, is highest (0.97) at the upper end of that range. Within 1.5 eV of the Fermi level it is lowest (0.54) at +0.70 eV."]}, "run_times": {"this_property": ["Our DFT code, r²SCAN single point with density of states (11 atoms, 180 k-points, 1,071-point k-mesh for the density of states): 54 s on 16 vCPUs (AMD EPYC)."]}}